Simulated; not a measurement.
{"formula": "Sc2TiIn", "space_group": "Cmcm", "property": "orbital make-up of the electronic states", "method": {"name": "r²SCAN, with Löwdin's projections of the states", "program": "our DFT code", "known_error": "In our tests on 61 crystals, our DFT code and VASP agreed within 0.05 eV on a centre and 1 point on a share nine times in ten, but another choice of orbitals often changes a share by 10 to 60% of itself, and typically moves a centre by 0.1 eV, or by 0.3 for an early metal's d and 0.7 for a metal's p."}, "notes": ["Our DFT code projects the states on free atoms' orbitals, made orthogonal by Löwdin's method, and our own script averages over energy, so counts and shares are approximate.", "A shell's centre is the mean energy of the middle 80% of its filled states, over all its element's atoms, and its marks are the means around their 10% and 90% points. Its count includes its share of the bonds, so a formally empty shell has one too.", "Energies are from the Fermi level, and states are counted down to −17 eV. A shell may have gaps between its marks, so its centre is a mean and needn't be a level. Weight in a distant band can pull a mark far out, and the centre too.", "Densities of states are of both spins, and are converged to about 5%, except beside narrow peaks and in dips. Those at the Fermi level are averaged over about 0.1 eV, so beside a steep edge they take in its tail.", "The rest of the states lies in shells that aren't named, such as most elements' outer s, or in no orbital, as between the atoms. Most metals' empty p shells aren't projected on, so their neighbours' counts and shares take in part of that weight.", "The d shell of Sc is wide enough to take in part of the neighbours' states, so its weight in the filled states and at the Fermi level can be too high.", "These states are calculated without spin–orbit coupling, which would split In 5p.", "The remaining notes are on the crystal's structure and ground state.", "r²SCAN can give a metal moments that are too large, or that the real one lacks, and can choose the wrong order."], "structure": {"cell": {"a": 6.617, "b": 10.444, "c": 5.049}, "sites": [["Sc", "8g", 0.2528, 0.1008, 0.25], ["Ti", "4c", 0, 0.8603, 0.25], ["In", "4c", 0, 0.3386, 0.25]], "relaxed_in": "r²SCAN", "starting_structure": "a calculated one from the Open Quantum Materials Database"}, "values": {"filled_shells": {"Sc 3d": {"electrons_per_atom": 1.8, "centre_eV": -1.2, "lower_mark_eV": -3.5, "upper_mark_eV": -0.3}, "Ti 3d": {"electrons_per_atom": 2.9, "centre_eV": -0.83, "lower_mark_eV": -2.1, "upper_mark_eV": -0.3}, "In 5s": {"electrons_per_atom": 1.3, "centre_eV": -5.86, "lower_mark_eV": -6.9, "upper_mark_eV": -3.4}, "In 5p": {"electrons_per_atom": 3.0, "centre_eV": -1.85, "lower_mark_eV": -3.7, "upper_mark_eV": -0.6}}, "states_at_the_fermi_level_per_eV_per_atom": 0.55, "mean_states_per_eV_per_atom_in_ranges_from_the_fermi_level": {"−1.5 to 0 eV": 1.15, "−0.3 to 0 eV": 0.69, "0 to 0.3 eV": 0.57, "0 to 1.5 eV": 0.86}, "shares_at_the_fermi_level_percent": {"Sc 3d": 48, "Ti 3d": 34, "In 5p": 10, "the rest": 7}, "states_at_the_fermi_level_per_eV_per_atom_of_its_element": {"Sc 3d": 0.53, "Ti 3d": 0.75, "In 5s": 0.007, "In 5p": 0.23}}, "ground_state": {"method": "r²SCAN", "program": "our DFT code", "energy_above_hull_meV_per_atom": 24, "magnetic_order": "antiferromagnetic"}, "notes_on_the_results": {"notes": ["Within 1.5 eV of the Fermi level the density of states, per eV and atom and averaged over about 0.1 eV, is highest (1.63) at −0.75 eV. It stays above half of that from −1.38 to −0.23 eV. Within 1.5 eV of the Fermi level it is lowest (0.52) at +0.05 eV."]}, "run_times": {"this_property": ["Our DFT code, r²SCAN single point with density of states (16 atoms, 168 k-points, 910-point k-mesh for the density of states, spin-polarised): 72 s on 16 vCPUs (AMD EPYC)."]}}